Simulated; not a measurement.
{"defect": "Sn in place of Ga", "place": "2.5 Å into the amorphous InGaZnO₄ from interface 2, amorphous InGaZnO₄ over amorphous Al₂O₃", "stack": "amorphous Al₂O₃ on amorphous InGaZnO₄", "series": ["Sn on the Ga site of amorphous InGaZnO₄ in a stack of amorphous Al₂O₃ on amorphous InGaZnO₄, by its depth at interface 2, amorphous InGaZnO₄ over amorphous Al₂O₃"], "model": "The clean cell has 270 atoms and is 11.0 × 11.0 Å in the plane. It repeats 14 Å of amorphous InGaZnO₄ and 11 Å of amorphous Al₂O₃, with no vacuum. The periodic stack has 14 Å of amorphous InGaZnO₄ and 11 Å of amorphous Al₂O₃, with two abrupt interfaces and no hydrogen. Both glasses were melted and quenched together, with walls to keep their cations from mixing, on the learned potential NEP89, and then annealed on the learned potential PET-MAD, while a restraint kept the layers from polarising along the normal. This one was chosen from 8 that r²SCAN relaxed, by their energies, gaps, built-in fields and odd coordinations. r²SCAN aged it by keeping whichever of 630 local disturbances lowered it, and relaxed its atoms and its period at a fixed area. The disorder of so small a cell leaves a built-in field of about 0.4 V/nm in the amorphous InGaZnO₄, in r²SCAN. It is one model of many possible local structures.", "method": "Plane-wave PAW DFT in our DFT code, with waves that fade out about a cutoff of 510 eV and end at 561, the one k-point (¼, ¼, ¼) and 0.01 eV of Gaussian smearing. The meta-GGA r²SCAN and the screened hybrid HSE06 each relaxed all the atoms, at a fixed lattice. The learned potential PET-MAD, which knows no charge, relaxed 44 starts near this site and proposed 10 forms. Rough neutral single points, and then the relaxed states' orbitals, suggested which charges could be stable with the Fermi level between about -0.1 and 2.9 eV on HSE06's scale below. No charge past ±4 was tried, nor past ±2 in a cell that differs from the clean one only by an O atom or an added H. r²SCAN relaxed the likeliest forms, and some that were built by rule, with the charge +1 or 0. In each charge that it held, it also relaxed any new form among the lowest two that another learned potential found from those forms and 32 or more distortions. That search had two rounds, whose starts and forms are counted together, repeats included. The second had more and other distortions, and handed up to twice as many forms to r²SCAN. HSE06 relaxed the lowest of them and further starts, with the charge +1 or 0. Each charge's lowest state was then solved again, in every functional, with a free spin and a search for lower electronic states. A charge counts only if it stays at the defect. Its periodic images are removed by this study's own solution of Komsa and Pasquarello's model, with a Gaussian charge and a fitted dipole between layers of calculated permittivity, lined up at the far atoms. As a check, HSE06 relaxed each state again in a cell of twice the area, without that search. A layer's band edges are calculated apart, in the same functional on a k-mesh, and lined up by the potential at its inner atoms. They are the bulk material's, and lack a thin layer's confinement, though a monolayer's are those of the lone sheet. A crystal's have r²SCAN's shift from spin–orbit coupling, which nothing else has, and a glass's lie in the tails of its bands. No energy has vibrations or temperature.", "known_errors": "Against 10 measured levels of dangling bonds at Si and SiC under SiO₂, HSE06 was 0.58 eV off on average (28% of the gap). That failed our check, as it did no better between like cases than predicting no change. On Si its +1/0 levels were on average 0.31 eV too low (28%), and its 0/−1 levels 0.13 eV too high (12%). On SiC those of a C adatom over a second-layer C, which may not be the measured centre, were 2.01 eV too high (62%). Against 46 measured levels of main-group defects in bulk crystals, placed in the middle of such stacks' channels, HSE06 gave a value for 43, and was 0.13 eV off on average (7% of the gap). That missed our marks, but beat predicting no change between like cases. Against 24 measured levels of transition metals placed likewise, HSE06 was 0.18 eV off on average (13% of the gap). That passed our check. Against 9 measured levels in insulators, which are less surely assigned, HSE06 gave a value for 7, and was 0.54 eV off on average (8% of the insulator's calculated gap), mostly too low. That missed our marks, but beat predicting no change between like cases. Against 36 measured valence offsets at insulators, HSE06 was 0.73 eV off on average (36% of their size), mostly too low. That missed our marks, but beat predicting no change between like cases. HSE06's isotropic hyperfine couplings were a median of 22% from 9 measured ones. That missed our marks, but beat predicting no change between like cases. This stack's HSE06 barrier for holes from amorphous InGaZnO₄ into amorphous Al₂O₃, as a mean over its interfaces, is 1.21 eV (127%) under one laboratory's measurement, and has the opposite sign, so which side's band edge is the higher is probably wrong here. A 4×4 k-mesh moved r²SCAN's formation energies of seven defects by up to 0.03 eV (about 1%) in a stack on Si that is 12 Å wide, and a Si vacancy's by 0.18 eV (about 5%) in one of 11 Å. The search for forms had one round unless the method says two, and it can miss a lower one, above all in a glass. After one round, a harder search put some charge over 0.1 eV lower in r²SCAN in 18 of 70 random defects, by 0.55 eV on average (19% of those formation energies) and up to 1.3. After two, a third round did so in 8 of 50 others, by 0.47 eV on average (23% of those formation energies) and up to 1.0. A state with fewer than two unpaired electrons had our DFT code's light search for lower electronic states, and its standard one lowered none of 180 such states. In 139 defects, VASP's r²SCAN levels on the same structures differed by 0.02 eV on average (0.8% of the first layer's HSE06 gap).", "notes": ["In a cell of twice the area, charge +1 relaxed to other bonds, which is part of its change there.", "None of the other charges that were tried gave HSE06 a deep level in that range. This cell can't show a shallow level.", "In HSE06 the valence band of amorphous Al₂O₃ reaches into the gap of amorphous InGaZnO₄, to 0.11 eV, so a level or a Fermi level under that lies in that band."], "conventions": "Edges, levels and orbitals count from each functional's own valence edge of amorphous InGaZnO₄, where that layer comes nearest to the defect. A formation energy has the Fermi level there, and exchanges atoms with grey Sn and α-Ga. A solid element has its r²SCAN structure, a dense k-mesh, and no spin unless it's Cr, Mn, Fe, Co or Ni. A hybrid's energy for a metal is a doubtful zero, as the program often warned there of an unstable state, and its search lowered Co and Ni by 0.1 to 0.3 eV an atom. Atoms keep their numbers in the clean stack. The near atoms' places count from the defect's centre, with z across the layers. Each is at its periodic image nearest that, so a bond may cross the cell's edge. An IAO charge is an atom's charge in our DFT code's intrinsic atomic orbitals.", "the_site_in_the_clean_stack_in_HSE06": {"atoms": [{"atom": "Ga19", "bonds_angstrom": ["O 1.787", "O 1.837", "O 1.842", "O 1.870"], "bond_angles_degrees": [90.5, 93.5, 111.8, 112.8, 121.0, 122.7], "iao_charge": 1.0}]}, "band_edges_eV": {"HSE06": {"amorphous InGaZnO₄": {"valence": 0.0, "conduction": 2.62}, "amorphous Al₂O₃": {"valence": 0.11, "conduction": 5.54}}, "HISS": {"amorphous InGaZnO₄": {"valence": 0.0, "conduction": 3.55}, "amorphous Al₂O₃": {"valence": 0.04, "conduction": 6.54}}, "TASK": {"amorphous InGaZnO₄": {"valence": 0.0, "conduction": 2.47}, "amorphous Al₂O₃": {"valence": 0.0, "conduction": 6.12}}, "r²SCAN": {"amorphous InGaZnO₄": {"valence": 0.0, "conduction": 1.51}, "amorphous Al₂O₃": {"valence": 0.08, "conduction": 4.45}}}, "lowest held charges as the Fermi level rises through the gap of amorphous InGaZnO₄": {"HSE06": ["+1"], "HISS": ["+1"], "TASK": ["+1"], "r²SCAN": ["+1"]}, "charge_states": [{"charge": "+1", "formation_energy_eV": {"r²SCAN": 0.08}, "in_HSE06": {"net_spin_moment_mu_B": 0, "atoms": [{"atom": "Sn271", "bonds_angstrom": {"O96": 1.923, "O238": 1.929, "O65": 1.95, "O131": 2.022, "O116": 2.194}, "iao_charge": 1.67}, {"atom": "Ga16", "bonds_angstrom": {"O232": 1.811, "O126": 1.819, "O116": 1.885, "O88": 1.924}, "bond_angles_degrees": [96.4, 103.1, 103.9, 110.6, 113.5, 125.1], "iao_charge": 1.02, "iao_charge_in_the_clean_stack": 1.06}, {"atom": "O238", "bonds_angstrom": {"Ga17": 1.921, "Sn271": 1.929, "Zn58": 2.043}, "bond_angles_degrees": [91.6, 103.0, 108.5], "iao_charge": -0.91, "iao_charge_in_the_clean_stack": -0.86}, {"atom": "In22", "bonds_angstrom": {"O231": 2.045, "O203": 2.082, "O131": 2.123, "O64": 2.175, "O77": 2.262}, "iao_charge": 1.23, "iao_charge_in_the_clean_stack": 1.23}, {"atom": "O65", "bonds_angstrom": {"Sn271": 1.95, "Zn46": 2.007, "In35": 2.339}, "bond_angles_degrees": [100.1, 111.7, 148.1], "iao_charge": -1.01, "iao_charge_in_the_clean_stack": -0.95}, {"atom": "In39", "bonds_angstrom": {"O218": 2.043, "O102": 2.055, "O70": 2.083, "O261": 2.23, "O117": 2.364}, "iao_charge": 1.24, "iao_charge_in_the_clean_stack": 1.25}, {"atom": "O72", "bonds_angstrom": {"Ga1": 1.835, "Ga2": 1.87, "In21": 2.374}, "bond_angles_degrees": [111.4, 116.7, 117.1], "iao_charge": -0.8, "iao_charge_in_the_clean_stack": -0.8}, {"atom": "O88", "bonds_angstrom": {"Ga15": 1.856, "Ga16": 1.924, "Zn51": 1.999}, "bond_angles_degrees": [103.3, 107.1, 117.5], "iao_charge": -0.96, "iao_charge_in_the_clean_stack": -0.97}], "new_bonds_angstrom": {"Ga16–O88": 1.92, "In21–O72": 2.37, "In39–O117": 2.36, "O65–Sn271": 1.95, "O96–Sn271": 1.92, "O116–Sn271": 2.19, "O124–Al155": 2.06, "O131–Sn271": 2.02, "Al187–O249": 2.02, "O238–Sn271": 1.93}, "broken_bonds_angstrom": {"Ga16–O238": 2.57, "In22–O65": 3.0, "In39–O72": 3.15, "O88–Al155": 3.24, "O97–Al187": 2.3}, "largest_move_of_a_host_atom_angstrom": {"within 5 Å": 0.74, "beyond": 0.72}, "included_correction_for_periodic_images_eV": -0.04, "near_atoms_angstrom": {"Sn271": [0.0, 0.0, 0.0], "O96": [0.45, 1.23, -1.41], "O238": [-0.85, 0.68, 1.59], "O65": [0.18, -1.89, -0.45], "O131": [1.68, -0.2, 1.11], "O116": [-2.05, 0.08, -0.77], "Zn46": [1.55, -1.77, -1.91], "Zn55": [-1.72, -1.67, -1.91], "Zn58": [-0.33, 2.66, 1.58], "Ga17": [0.29, 0.33, 3.09], "Ga16": [-3.06, -0.33, 0.77], "O136": [-0.16, -1.18, -3.04], "Al143": [0.35, 0.68, -3.2], "O126": [-2.44, -1.78, 1.67], "In22": [2.16, -2.14, 1.8], "In35": [-3.24, 0.96], "Zn45": [3.35, 0.73, 0.95], "O64": [1.31, -1.11, 3.52], "O231": [0.73, -3.62, 1.81], "O232": [-3.77, 0.88, 1.91], "O77": [3.55, -2.48, 0.06], "O88": [-4.61, -1.0, -0.17], "Ga15": [5.05, -1.8, 0.84], "Zn51": [-5.39, 0.65, -0.99], "O203": [3.48, -2.97, 3.19], "O261": [3.07, -1.62, 5.91], "In21": [3.39, -4.85, 4.16], "Ga1": [-4.51, -3.82, 5.4], "O70": [2.58, -0.31, 8.18], "O72": [4.78, -4.16, 5.96], "O218": [-5.43, -0.98, 6.94], "In39": [3.99, -1.82, 7.92], "Ga2": [4.6, -5.09, 7.58], "O102": [4.36, -3.65, 8.78], "O117": [4.7, -0.99, 10.02]}}, "change of HSE06's formation energy in a cell of twice the area, eV": 0.05, "higher_forms_without_the_electronic_search": {"HSE06": [{"eV_higher": 0.08, "net_spin_moment_mu_B": 0, "new_bonds_angstrom": {"In21–O72": 2.35, "In37–O218": 2.39, "In39–O117": 2.21, "Zn51–O93": 2.26, "O65–Sn271": 1.97, "O96–Sn271": 1.93, "O128–Sn271": 2.03, "O131–Sn271": 1.98, "Al170–O222": 2.14, "Al187–O249": 1.92, "O238–Sn271": 2.08}, "broken_bonds_angstrom": {"In22–O65": 2.89, "In37–O100": 2.97, "In39–O72": 3.25, "Zn46–O92": 2.71, "Zn51–O128": 2.67, "O97–Al187": 2.59, "Al165–O222": 2.79}}], "r²SCAN": [{"eV_higher": 0.05, "net_spin_moment_mu_B": 0, "new_bonds_angstrom": {"In37–O218": 2.43, "In39–O117": 2.22, "Zn51–O93": 2.25, "O65–Sn271": 1.99, "O96–Sn271": 1.94, "O128–Sn271": 2.05, "O131–Sn271": 1.98, "Al170–O222": 2.12, "Al187–O249": 1.92, "O238–Sn271": 2.09}, "broken_bonds_angstrom": {"In37–O100": 2.79, "In39–O72": 3.19, "Zn46–O92": 2.61, "Zn51–O128": 2.51, "O97–Al187": 2.61, "Al165–O222": 2.79}}, {"eV_higher": 0.14, "net_spin_moment_mu_B": 0, "new_bonds_angstrom": {"In39–O117": 2.31, "O65–Sn271": 1.96, "O96–Sn271": 1.92, "O116–Sn271": 2.22, "O131–Sn271": 2.01, "O238–Sn271": 1.99}, "broken_bonds_angstrom": {"In22–O65": 2.71, "In39–O72": 3.11}}]}}], "charges_tried_and_not_held": {"HSE06": {"0": "an electron lay in the stack's own empty states, wholly or in part"}, "r²SCAN": {"0": "an electron lay in the stack's own empty states, wholly or in part"}}, "agreement_of_the_functionals": {"formation_energies_of_one_sign": "0 of 1"}, "run_times": ["r²SCAN relaxation in our DFT code, 8 runs (270 atoms): 71 to 574 s each on 16 vCPUs (AMD EPYC, Intel Xeon, Intel Xeon 6975P-C).", "search of the defect's forms with the learned potential PET-MAD, 2 runs (270 atoms): 205 to 250 s each on 16 vCPUs (Intel Xeon).", "r²SCAN single point with a search for lower states in our DFT code, 2 runs (270 atoms): 135 to 346 s each on 16 vCPUs (AMD EPYC, Intel Xeon).", "r²SCAN rough single points on the proposed forms in our DFT code, 3 runs (270 atoms): 32 to 198 s each on 16 vCPUs (AMD EPYC, Intel Xeon, Intel Xeon 6975P-C).", "relaxations with a learned potential, and not DFT, 2 runs (270 atoms): 6 to 11 s each on one shared H100.", "HSE06 relaxation in our DFT code (270 atoms): 19 s on one H200.", "HSE06 single point with a search for lower states in our DFT code (270 atoms): 35 s on one H200.", "HSE06 relaxation in our DFT code, 2 runs (270 atoms): 436 to 1,187 s each on 16 vCPUs (AMD EPYC, Intel Xeon).", "HSE06 relaxation in our DFT code (270 atoms): 659 s on 32 vCPUs (AMD EPYC).", "HSE06 single point with a search for lower states in our DFT code (270 atoms): 964 s on 32 vCPUs (AMD EPYC).", "HISS single point with a search for lower states in our DFT code, 2 runs (270 atoms): 52 to 63 s each on one H100.", "TASK single point with a search for lower states in our DFT code (270 atoms): 13 s on one H100.", "TASK single point with a search for lower states in our DFT code (270 atoms): 129 s on 16 vCPUs (AMD EPYC).", "r²SCAN relaxation in our DFT code (270 atoms): 12 s on one H100.", "HSE06 relaxation in our DFT code (540 atoms): 555 s on 60 vCPUs (Intel Xeon).", "HSE06 relaxation in our DFT code (540 atoms): 50 s on one H100."]}